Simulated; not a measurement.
{"formula": "C2H6MnO6P2", "space_group": "P-1", "property": "orbital make-up of the electronic states", "method": {"name": "r²SCAN+rVV10, with Löwdin's projections of the states", "program": "our DFT code", "known_error": "In our tests on 61 crystals, our DFT code and VASP agreed within 0.05 eV on a centre and 1 point on a share nine times in ten, but another choice of orbitals often changes a share by 10 to 60% of itself, and typically moves a centre by 0.1 eV, or by 0.3 for an early metal's d and 0.7 for a metal's p."}, "notes": ["Our DFT code projects the states on free atoms' orbitals, made orthogonal by Löwdin's method, and our own script averages over energy, so counts and shares are approximate.", "A shell's centre is the mean energy of the middle 80% of its filled states, over all its element's atoms, and its marks are the means around their 10% and 90% points. Its count includes its share of the bonds, so a formally empty shell has one too.", "Energies are from the valence-band top, and states are counted down to −12 eV. A shell may have gaps between its marks, so its centre is a mean and needn't be a level. Weight in a distant band can pull a mark far out, and the centre too.", "The shares of the highest filled and the lowest empty state are means over any states that are degenerate with them. Those within 0.3 eV can differ, since a flatter band nearby can outweigh that state.", "The rest of the states lies in shells that aren't named, such as most elements' outer s, or in no orbital, as between the atoms. Most metals' empty p shells aren't projected on, so their neighbours' counts and shares take in part of that weight.", "The remaining notes are on the crystal's structure and ground state.", "Without a U, the gap in r²SCAN+rVV10 of a compound with moments on an open d shell can be several times too narrow.", "r²SCAN+rVV10 can choose the wrong magnetic order, or give one to a crystal that really has none."], "caution": "Some of these results are doubtful; see the notes after them.", "structure": {"cell": {"a": 5.456, "b": 7.652, "c": 8.038, "alpha": 83.28, "beta": 75.62, "gamma": 80.56}, "sites": [["Mn", "2i", 0.2024, 0.2969, 0.4927], ["H", "2i", 0.0278, 0.8511, 0.7262], ["H", "2i", 0.1822, 0.3319, 0.9415], ["H", "2i", 0.2572, 0.4998, 0.0473], ["H", "2i", 0.2164, 0.9824, 0.0215], ["H", "2i", 0.2905, 0.6396, 0.3231], ["H", "2i", 0.4647, 0.8053, -0.0035], ["C", "2i", 0.1426, 0.4737, 0.9612], ["C", "2i", 0.4061, 0.9367, 0.0457], ["P", "2i", 0.2437, 0.588, 0.7525], ["P", "2i", 0.3664, 0.9111, 0.2758], ["O", "2i", 0.0916, 0.537, 0.6347], ["O", "2i", 0.1756, 0.7924, 0.7757], ["O", "2i", 0.1836, 0.7603, 0.333], ["O", "2i", 0.2145, 0.0809, 0.3486], ["O", "2i", 0.3854, 0.1563, 0.6745], ["O", "2i", 0.4667, 0.4503, 0.3085]], "relaxed_in": "r²SCAN+rVV10", "starting_structure": "a measured one from the Crystallography Open Database"}, "values": {"filled_shells": {"Mn 3d": {"electrons_per_atom": 5.2, "centre_eV": -1.67, "lower_mark_eV": -4.9, "upper_mark_eV": -0.4}, "H 1s": {"electrons_per_atom": 0.5, "centre_eV": -6.74, "lower_mark_eV": -10.5, "upper_mark_eV": -4.0}, "C 2p": {"electrons_per_atom": 3.2, "centre_eV": -5.86, "lower_mark_eV": -8.5, "upper_mark_eV": -3.2}, "P 3p": {"electrons_per_atom": 1.2, "centre_eV": -6.98, "lower_mark_eV": -9.2, "upper_mark_eV": -4.3}, "O 2p": {"electrons_per_atom": 5.0, "centre_eV": -5.0, "lower_mark_eV": -8.9, "upper_mark_eV": -2.9}}, "shares_within_0.3_eV_of_the_valence_band_top_percent": {"Mn 3d": 67, "O 2p": 25, "P 3p": 2, "C 2p": 1, "the rest": 4}, "shares_within_0.3_eV_of_the_conduction_band_bottom_percent": {"Mn 3d": 92, "O 2p": 2, "P 3p": 1, "H 1s": 1, "the rest": 5}, "shares_of_the_highest_filled_state_percent": {"Mn 3d": 65, "O 2p": 28, "C 2p": 3, "P 3p": 1, "the rest": 4}, "shares_of_the_lowest_empty_state_percent": {"Mn 3d": 90, "P 3p": 2, "O 2p": 1, "H 1s": 1, "the rest": 6}, "other_spins_edge_below_the_valence_band_top_eV": 2.42, "other_spins_edge_above_the_conduction_band_bottom_eV": 0.1, "top_and_bottom_have_opposite_spins": true}, "ground_state": {"method": "r²SCAN+rVV10", "program": "our DFT code", "energy_above_hull_meV_per_atom": 34, "magnetic_order": "ferromagnetic", "kind_of_order_is_decided_in_this_method": false}, "notes_on_the_results": {"notes": ["What a shell has below the lowest energy that is counted, as in the 2s bands of N, O and F, is left out, so its count can be short. That limit may run through a band here, so the marks and centres of H 1s may depend on it.", "The remaining notes are on the crystal's structure and ground state.", "The magnetic order is undecided, since the lowest states are too close to rank with confidence.", "The gap depends on the order: in r²SCAN+rVV10 and on the same k-points, another state, with opposed spins and no net moment, has a gap that is 0.14 eV wider."]}, "run_times": {"this_property": ["Our DFT code, r²SCAN+rVV10 single point with density of states (34 atoms, 80 k-points, 616-point k-mesh for the density of states, spin-polarised): 2.5 min on 16 vCPUs (AMD EPYC)."]}}